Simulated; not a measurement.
{"formula": "Te2Se", "space_group": "P-3m1", "property": "plasma frequency and Fermi velocity", "method": {"name": "r²SCAN+rVV10", "program": "The DFT code and BoltzTraP2 26.3.1", "known_error": "In our tests on 28 metals, its plasma frequencies missed the measured ones by 13% in the median and were mostly too high, most of all in the magnets Fe and FeSn, at 1.7 and 2.6 times the measured."}, "notes": ["BoltzTraP2 interpolated the bands from 12700 irreducible k-points. The sums over the Fermi surface are at 300 K, without spin–orbit coupling. The plasma frequency is Drude's, unscreened. All electrons are taken to have one mean free path λ, which isn't calculated. Correlations that make electrons heavier are left out."], "values": {"plasma_frequency_eV": 4.34, "rms_fermi_velocity_1e5_m_per_s": 7.86, "resistivity_times_mean_free_path_1e-16_ohm_m2": 23.4, "lowest_plasma_frequency_eV": 4.3, "highest_plasma_frequency_eV": 4.43, "resistivity_times_mean_free_path_along_best_axis_1e-16_ohm_m2": 20.0, "resistivity_times_mean_free_path_along_worst_axis_1e-16_ohm_m2": 25.6}, "structure": {"cell": {"a": 4.173, "c": 5.632}, "sites": [["Te", "2d", "1/3", "2/3", 0.3346], ["Se", "1a", 0, 0, 0]], "relaxed_in": "r²SCAN+rVV10", "starting_structure": "a calculated one from the Alexandria database"}, "ground_state": {"method": "r²SCAN+rVV10", "program": "dft", "energy_above_hull_meV_per_atom": 83, "magnetic_order": "none"}, "notes_on_the_results": {"notes": ["The plasma frequency is 4.30 eV in the ab plane and 4.43 along c, with a root mean square of 4.34. On their own k-mesh, these sums have 0.33 states per eV and atom at the Fermi level.", "The resistivity times λ is 25.6 × 10⁻¹⁶ Ω m² in the ab plane and 20.0 along c, with a harmonic mean of 23.4.", "The remaining notes are on the crystal's structure and ground state.", "The crystal lies 83 meV per atom above another structure of this formula, one from our own calculations in space group C2, whose strongest bonds, judged by their lengths, form chains."]}, "run_times": {"this_property": ["r²SCAN+rVV10 single point with band energies, 7 runs (3 atoms, 700 k-points): from 7 s (bands at 101 k-points) to 12 s (bands at 320 k-points) on 4 vCPUs (AMD EPYC), summing to 70 s.", "r²SCAN+rVV10 single point with band energies, 8 runs (3 atoms, 700 k-points): from 8 s (bands at 748 k-points) to 15 s (bands at 3,175 k-points) on 16 vCPUs, summing to 98 s.", "BoltzTraP2, band interpolation and Boltzmann transport, 4 runs (3 atoms): from 8 s (4 bands, 101 irreducible k-points) to 32 s (6 bands, 1,992 irreducible k-points) on 4 vCPUs (AMD EPYC), summing to 62 s.", "BoltzTraP2, band interpolation and Boltzmann transport, 2 runs (3 atoms, 6 bands): 2.1 min (5,438 irreducible k-points) and 11 min (12,700 irreducible k-points) on 32 vCPUs.", "Together these used 7.7 vCPU-hours."]}}